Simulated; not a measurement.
{"material": "amorphous SiO₂/largely crystalline HfO₂ with an oxide layer of 75% Yb and 25% Ta", "family": "dipole layers between amorphous silica and largely crystalline hafnia", "design": {"dopant": "Yb", "codopant": "Ta", "share": 25}, "added_cations_1e14_per_cm2": {"Ta": 1.81, "Yb": 5.44}, "method": "Learned potentials made this structure. NEP89 quenched the two films, and PET-MAD relaxed them, and then, with every mass set to 25 u, melted the middle of the stack at 5000 K, held it at 3200 K for 4.5 ps, cooled it to 1400 K in 9 ps and then to 100 K, and relaxed it. r²SCAN in VASP at 420 eV (PAW, Γ point, dipole correction) then relaxed it for up to 12 steps, towards 0.12 eV/Å. Atoms tagged 0 stayed where the potentials put them, and those tagged 2 moved as one body. A threshold shift is the vacuum step of a blank, which is the same stack with a layer of HfO₂, less this stack's. The learned potential is poor for open 4f shells, so it melted Lu in place of Yb, and only the DFT relaxation tells the two apart. There Yb is trivalent, with its 4f electrons held in the core, so their levels are left out of the gap. Our DFT code has no PAW file of Eu, Gd or Yb with 4f in the core, so VASP calculated these cells. The undoped ones are our DFT code's.", "check_against_measurements": "This method missed its check: for six elements, differences between mean shifts were 0.32 V off, where 0.25 was allowed and predicting no change gives 0.44. That supports a large change's direction, and not its size. The other quantities are unchecked. No measured shift was compared for Yb.", "limits": "There is no silicon channel, gate metal or fixed charge, and the layer was put at the interface by hand. The potentials have no explicit long-range electrostatics. PET-MAD's energies favour large dipoles more than r²SCAN's do, so it probably exaggerates differences between layers. The slab's free faces can set its gap. The melt's height is fixed by an assumed volume for each oxide, which the added thickness mostly repeats.", "note": "This is one small glass. Its step scatters from glass to glass by 0.6 to 1.2 V, depending on the layer, so only the mean of many is a prediction. A state's shares are of its weight inside VASP's PAW spheres, and another division would give other shares.", "zero_of_the_shifts": "The blank only adds HfO₂ to HfO₂, which should shift nothing, yet its vacuum step lies 0.26 ± 0.05 V from that of the stack with no layer, for an unknown cause. So the zero of these shifts is unsure by about that much, and those from the blank were mostly more negative than the measured ones.", "threshold_shift_of_all_cells_V": {"mean": 0.003, "standard_error": 0.075, "cells": 128, "mean_from_the_stack_with_no_layer": 0.268}, "r2SCAN": {"vacuum_step_hafnia_less_silica_eV": -0.769, "slab_gap_eV": 3.653, "highest_filled_state_shares": {"O": 0.93, "Si": 0.0, "Hf": 0.06, "Yb": 0.0, "Ta": 0.01}, "lowest_empty_state_shares": {"O": 0.15, "Si": 0.0, "Hf": 0.28, "Yb": 0.02, "Ta": 0.54}, "threshold_shift_V": -0.238, "largest_force_left_eV_per_angstrom": 0.083, "dopants": {"Ta": {"effective_coordination_number": 4.58, "oxygen_bond_angstrom": 1.917, "share_of_its_oxygens_on_Si": 0.11, "share_of_its_oxygens_on_Hf": 0.78}, "Yb": {"effective_coordination_number": 5.16, "oxygen_bond_angstrom": 2.204, "share_of_its_oxygens_on_Si": 0.56, "share_of_its_oxygens_on_Hf": 0.52}}, "Si_O_Si_bridges": 42, "oxygens_on_one_Si": 12, "O_O_bonds": 0}, "structure_from_the_learned_potentials": {"cell_angstrom": [10.5, 10.5, 29.0], "elements": "O Si O Si O O O O O O Si O Si O O O O Si O Si O O O Si O O Si O O O O Si Si Si O O Si O Si O O O O O O O Si Si Si O Si O Si Si O Si O O O O Si O Si Si O O O O O O Si O O Hf O O Hf Hf Hf Hf O Hf O O Hf O Hf Hf Hf Hf O Hf O O O Hf O O Hf Hf O O O O O O O O O O O Hf Hf O O O O O Hf O Hf Hf O Hf Hf O O O Hf O O O O O O O Hf O O O O O O O Yb Yb O O O O O O Yb O O Ta O Yb O O Yb Ta O O Yb O", "tags": "0111001110100100101001000110011000001110001100011101000001111011111110112112122221121222211112211221122221221212112122212112111222211211111212111111111111111111111111", "positions_angstrom": [[3.092, 1.121, 7.483], [0.608, 9.339, 10.417], [5.482, 6.119, 9.465], [6.055, 9.224, 12.201], [2.183, 6.984, 5.692], [3.866, 6.94, 7.733], [1.739, 2.38, 9.292], [10.133, 8.446, 9.458], [3.361, 1.548, 11.054], [9.058, 6.115, 8.401], [3.919, 0.828, 12.366], [5.565, 9.463, 7.325], [1.804, 0.98, 8.449], [10.48, 6.072, 10.494], [3.583, 2.873, 5.669], [0.832, 9.074, 6.331], [8.619, 1.316, 10.05], [8.568, 6.41, 6.891], [1.578, 10.261, 9.48], [7.041, 9.083, 7.886], [3.903, 4.361, 7.966], [10.388, 10.276, 15.524], [1.005, 6.893, 8.004], [4.42, 4.039, 6.452], [9.868, 6.897, 6.002], [5.886, 7.74, 11.595], [5.902, 3.123, 11.926], [9.535, 0.22, 5.322], [8.294, 2.97, 7.952], [0.758, 1.629, 11.63], [6.207, 10.364, 19.144], [8.001, 0.454, 5.855], [0.483, 0.132, 6.057], [3.167, 1.306, 5.878], [6.786, 10.088, 5.117], [8.024, 4.979, 6.268], [3.265, 4.972, 11.615], [7.815, 6.267, 10.755], [9.139, 5.349, 11.105], [7.524, 7.674, 7.133], [7.779, 2.079, 5.677], [0.487, 0.898, 7.504], [6.92, 8.491, 9.398], [9.319, 5.105, 12.654], [7.997, 10.326, 7.384], [5.934, 3.531, 6.659], [3.774, 6.914, 6.088], [8.116, 2.808, 9.622], [1.935, 2.374, 10.901], [1.639, 8.61, 11.362], [7.532, 3.424, 6.6], [3.089, 6.083, 12.734], [3.947, 5.738, 8.839], [5.308, 9.598, 5.728], [4.627, 8.132, 5.377], [0.841, 7.464, 6.48], [4.285, 0.281, 5.31], [6.67, 2.91, 10.488], [4.492, 9.787, 12.071], [9.933, 9.985, 11.448], [8.614, 0.463, 11.427], [4.343, 5.45, 5.624], [10.324, 6.872, 9.113], [6.536, 7.094, 10.215], [9.031, 3.922, 10.314], [2.142, 3.806, 11.638], [4.739, 4.216, 11.692], [3.037, 5.665, 10.135], [7.199, 10.134, 11.518], [1.712, 0.873, 5.246], [0.378, 8.719, 15.401], [5.343, 1.662, 12.636], [3.73, 3.164, 21.876], [6.418, 1.264, 17.588], [1.574, 2.069, 16.541], [8.93, 8.41, 23.83], [9.994, 1.346, 16.825], [10.227, 3.159, 23.459], [2.316, 8.412, 22.358], [4.979, 3.16, 23.46], [6.45, 10.16, 22.068], [4.74, 3.868, 18.532], [6.29, 10.258, 16.18], [8.979, 6.658, 21.873], [8.283, 10.049, 19.645], [8.93, 1.412, 23.83], [10.227, 6.659, 23.458], [10.228, 10.158, 23.459], [7.564, 1.409, 22.355], [1.341, 8.822, 18.621], [1.908, 6.583, 18.477], [0.977, 4.81, 18.278], [7.582, 6.833, 18.042], [8.979, 10.158, 21.873], [3.681, 8.412, 23.834], [5.668, 8.428, 15.623], [2.822, 0.653, 13.518], [3.68, 4.916, 23.835], [2.314, 4.912, 22.359], [4.144, 10.042, 19.874], [4.604, 4.885, 16.893], [0.871, 4.91, 23.881], [3.68, 1.413, 23.833], [8.93, 4.911, 23.831], [1.202, 6.661, 22.07], [10.326, 4.936, 19.944], [8.98, 3.16, 21.872], [6.124, 8.409, 23.879], [2.709, 1.168, 20.239], [6.452, 3.159, 22.07], [0.659, 0.287, 18.303], [4.978, 10.159, 23.46], [2.416, 1.459, 18.325], [1.641, 5.002, 16.22], [6.123, 1.409, 23.881], [7.541, 8.137, 20.169], [1.201, 3.16, 22.071], [1.202, 10.162, 22.07], [7.565, 4.909, 22.355], [8.105, 1.455, 20.283], [2.314, 1.411, 22.359], [9.099, 6.595, 19.659], [9.904, 8.53, 19.295], [7.564, 8.41, 22.356], [2.07, 3.398, 15.122], [4.961, 8.272, 20.227], [8.432, 0.483, 17.869], [3.73, 10.161, 21.875], [4.978, 6.659, 23.459], [6.45, 6.659, 22.068], [3.73, 6.662, 21.875], [7.762, 5.079, 20.182], [3.907, 7.887, 14.987], [0.872, 8.41, 23.883], [3.837, 3.695, 14.434], [4.503, 1.802, 18.189], [8.646, 3.327, 19.675], [5.125, 5.531, 19.562], [9.993, 3.022, 18.159], [0.872, 1.409, 23.883], [8.403, 4.72, 15.512], [6.123, 4.908, 23.881], [2.427, 8.743, 20.23], [6.003, 2.334, 15.847], [6.928, 1.019, 14.419], [9.053, 3.422, 13.805], [5.015, 7.668, 17.532], [6.811, 3.123, 18.518], [6.83, 3.509, 13.234], [3.13, 10.014, 18.117], [6.772, 6.79, 15.486], [1.094, 8.746, 13.97], [3.069, 6.651, 16.639], [9.808, 5.973, 17.691], [2.644, 3.624, 18.683], [5.897, 7.154, 19.16], [8.68, 1.266, 12.856], [2.855, 8.127, 12.934], [9.563, 7.708, 15.471], [1.395, 8.263, 16.586], [0.637, 0.547, 13.373], [8.503, 6.37, 16.298], [6.339, 9.309, 13.801], [8.611, 1.863, 15.489], [5.712, 4.24, 15.099], [0.526, 2.668, 14.148]]}, "structure_after_r2SCAN": {"cell_angstrom": [10.5, 10.5, 29.0], "elements": "O Si O Si O O O O O O Si O Si O O O O Si O Si O O O Si O O Si O O O O Si Si Si O O Si O Si O O O O O O O Si Si Si O Si O Si Si O Si O O O O Si O Si Si O O O O O O Si O O Hf O O Hf Hf Hf Hf O Hf O O Hf O Hf Hf Hf Hf O Hf O O O Hf O O Hf Hf O O O O O O O O O O O Hf Hf O O O O O Hf O Hf Hf O Hf Hf O O O Hf O O O O O O O Hf O O O O O O O Yb Yb O O O O O O Yb O O Ta O Yb O O Yb Ta O O Yb O", "tags": "0111001110100100101001000110011000001110001100011101000001111011111110112112122221121222211112211221122221221212112122212112111222211211111212111111111111111111111111", "positions_angstrom": [[3.092, 1.121, 7.483], [0.642, 9.306, 10.384], [5.49, 6.1, 9.455], [6.095, 9.225, 12.113], [2.183, 6.984, 5.692], [3.866, 6.94, 7.733], [1.705, 2.409, 9.25], [10.12, 8.446, 9.44], [3.373, 1.599, 10.945], [9.058, 6.115, 8.401], [3.957, 0.793, 12.194], [5.565, 9.463, 7.325], [1.804, 0.98, 8.449], [10.496, 6.059, 10.48], [3.583, 2.873, 5.669], [0.832, 9.074, 6.331], [8.655, 1.316, 10.025], [8.568, 6.41, 6.891], [1.602, 10.258, 9.47], [7.041, 9.083, 7.886], [3.903, 4.361, 7.966], [10.446, 10.348, 15.44], [1.005, 6.893, 8.004], [4.42, 4.039, 6.452], [9.868, 6.897, 6.002], [5.94, 7.703, 11.604], [5.905, 3.119, 11.847], [9.535, 0.22, 5.322], [8.294, 2.97, 7.952], [0.779, 1.675, 11.602], [6.276, 10.5, 19.017], [8.001, 0.454, 5.855], [0.483, 0.132, 6.057], [3.167, 1.306, 5.878], [6.786, 10.088, 5.117], [8.024, 4.979, 6.268], [3.291, 5.005, 11.612], [7.83, 6.236, 10.732], [9.162, 5.346, 11.105], [7.524, 7.674, 7.133], [7.779, 2.079, 5.677], [0.487, 0.898, 7.504], [6.91, 8.47, 9.388], [9.35, 5.132, 12.658], [7.997, 10.326, 7.384], [5.934, 3.531, 6.659], [3.774, 6.914, 6.088], [8.14, 2.804, 9.608], [1.936, 2.426, 10.855], [1.685, 8.526, 11.271], [7.532, 3.424, 6.6], [3.144, 6.124, 12.733], [3.947, 5.738, 8.839], [5.308, 9.598, 5.728], [4.627, 8.132, 5.377], [0.841, 7.464, 6.48], [4.285, 0.281, 5.31], [6.669, 2.905, 10.414], [4.56, 9.789, 11.825], [10.01, 9.993, 11.428], [8.673, 0.452, 11.391], [4.343, 5.45, 5.624], [10.325, 6.867, 9.109], [6.552, 7.065, 10.204], [9.045, 3.903, 10.342], [2.167, 3.838, 11.63], [4.76, 4.237, 11.652], [3.042, 5.693, 10.136], [7.285, 10.088, 11.455], [1.712, 0.873, 5.246], [0.405, 8.779, 15.312], [5.354, 1.649, 12.52], [3.805, 3.296, 21.703], [6.5, 1.378, 17.46], [1.625, 2.206, 16.43], [9.005, 8.542, 23.657], [10.049, 1.44, 16.711], [10.302, 3.291, 23.285], [2.391, 8.544, 22.184], [5.054, 3.292, 23.287], [6.526, 10.292, 21.895], [4.774, 3.949, 18.394], [6.329, 10.345, 16.089], [9.054, 6.79, 21.699], [8.331, 10.173, 19.518], [9.005, 1.544, 23.657], [10.302, 6.791, 23.285], [10.303, 10.29, 23.286], [7.639, 1.541, 22.182], [1.398, 8.946, 18.488], [1.938, 6.668, 18.365], [1.011, 4.907, 18.152], [7.628, 6.949, 17.898], [9.054, 10.29, 21.7], [3.756, 8.544, 23.66], [5.674, 8.524, 15.568], [2.863, 0.481, 13.322], [3.756, 5.048, 23.661], [2.39, 5.044, 22.186], [4.213, 10.152, 19.715], [4.637, 4.957, 16.748], [0.946, 5.042, 23.707], [3.756, 1.545, 23.66], [9.006, 5.043, 23.658], [1.277, 6.793, 21.896], [10.367, 5.055, 19.798], [9.056, 3.292, 21.699], [6.199, 8.541, 23.705], [2.777, 1.289, 20.083], [6.527, 3.291, 21.896], [0.735, 0.397, 18.16], [5.053, 10.291, 23.286], [2.489, 1.561, 18.181], [1.685, 5.11, 16.104], [6.198, 1.541, 23.708], [7.616, 8.252, 20.014], [1.277, 3.292, 21.898], [1.277, 10.294, 21.897], [7.64, 5.041, 22.182], [8.165, 1.592, 20.121], [2.389, 1.543, 22.186], [9.174, 6.726, 19.502], [9.972, 8.648, 19.151], [7.639, 8.542, 22.182], [2.051, 3.514, 15.001], [5.039, 8.394, 20.073], [8.511, 0.573, 17.751], [3.805, 10.293, 21.702], [5.053, 6.791, 23.285], [6.526, 6.791, 21.895], [3.806, 6.794, 21.701], [7.804, 5.237, 20.009], [3.929, 7.961, 14.922], [0.948, 8.542, 23.709], [3.836, 3.638, 14.345], [4.572, 1.891, 18.042], [8.676, 3.462, 19.516], [5.13, 5.589, 19.432], [10.022, 3.126, 18.02], [0.948, 1.541, 23.709], [8.36, 4.77, 15.401], [6.198, 5.04, 23.707], [2.499, 8.863, 20.078], [6.037, 2.418, 15.726], [6.919, 1.06, 14.326], [9.047, 3.419, 13.762], [5.073, 7.719, 17.434], [6.854, 3.24, 18.391], [6.855, 3.471, 13.143], [3.192, 10.117, 17.972], [6.803, 6.932, 15.349], [1.111, 8.784, 13.875], [3.125, 6.729, 16.566], [9.841, 6.05, 17.552], [2.693, 3.727, 18.538], [5.971, 7.205, 19.078], [8.715, 1.258, 12.814], [2.898, 8.204, 12.888], [9.583, 7.795, 15.362], [1.436, 8.34, 16.487], [0.669, 0.547, 13.308], [8.512, 6.441, 16.166], [6.279, 9.387, 13.719], [8.602, 1.896, 15.423], [5.702, 4.289, 14.971], [0.515, 2.662, 14.109]]}, "run_times": ["melt and quench of 2 cells with the learned potential PET-MAD, 64 runs (166 atoms): 2,061 to 5,567 s each on 4 vCPUs (AMD EPYC, Intel Xeon).", "r²SCAN relaxation in VASP, 128 runs (166 atoms): 935 to 7,889 s each on 16 vCPUs (AMD EPYC, Intel Xeon).", "HSE06 single point in VASP, 4 runs (166 atoms): 1,552 to 1,945 s each on 16 vCPUs (AMD EPYC)."]}